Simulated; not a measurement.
{"material": "amorphous Si₈₂Al₁₈ oxynitride with 73% N", "family": "silicate glasses and oxynitrides", "design": {"base": "Si", "second": "Al", "second_percent": 18, "third": null, "third_percent": 0, "fourth": null, "fourth_percent": 0, "nitrogen": 73}, "nominal_atomic_percent": {"Al": 7.5, "N": 42.57, "O": 15.75, "Si": 34.18}, "method": "One cell of this glass, which learned potentials quenched from the melt and DFT then relaxed. One cell's values scatter about the glass's. Springs kept the hot anions from pairing. So fast a quench leaves more disorder than a real glass has, and the composition may really crystallise or unmix. VASP then calculated the cells in r²SCAN+rVV10 at one k-point, without spin. A cell counts as relaxed if no force is over 0.15 eV/Å. A learned potential proposes how the ions follow a strain or a field, and directions in which it slides are pinned. That can leave one cell's modulus a fifth too high. The moduli are Voigt's averages, an upper bound. Neighbours are counted within 1.32 times the cation's usual distance to its three nearest anions, and their means are over the cations. The mean bond length averages each kind of bond's median. The formation energy is from the elements' crystals and molecules, whose runs had their own cutoff and k-meshes, with no correction. The electrons' responses are plain r²SCAN's. The spectrum is of independent electrons on a finer mesh, with the empty bands raised by HSE06's shift. Tauc's line is fitted where α is 30,000 to 200,000 per cm, and no gap is given where it ends well below the cells' lowest transitions. The index is at 633 nm, from ε∞ in a finite field, with that spectrum's dispersion.", "check_against_measurements": {"summary": "Against measurements on dense films and bulk glasses of oxides and oxynitrides, this method's mean error, and its root-mean-square error in a change, were: density 1% low and 5% (45 cases); Young's modulus 18% low and 21% (29 cases); index 1% high and 3% (34 cases); dielectric constant κ 3% low and 37% (76 cases); Tauc gap 13% low and 23% (31 cases, and 1 with no value). Over amorphous materials of all sorts, they were 1% high and 2% for 50 bond lengths, and 1% high and 13% for 53 coordination numbers. No formation energy or thermal conductivity was compared.", "properties": {"density": {"bar": "met", "least_change_taken_as_resolved": "12%"}, "Young's modulus": {"bar": "missed, with an error in a change of 21% (23% among films), against a bar of 11% and 64% for predicting no change", "least_change_taken_as_resolved": "26%"}, "refractive index": {"bar": "missed, with an error in a change of 4.1% among films, against a bar of 3.5% and 19% for predicting no change", "least_change_taken_as_resolved": "7%"}, "dielectric constant κ": {"bar": "missed, with an error in a change of 37% (45% among films), against a bar of 15% and 90% for predicting no change", "least_change_taken_as_resolved": "45%"}, "Tauc gap": {"bar": "missed, with an error in a change of 23%, against a bar of 9% and 39% for predicting no change", "least_change_taken_as_resolved": "26%"}, "mean bond length": {"bar": "missed, with an error in a change of 2.7% among films, against a bar of 2% and 22% for predicting no change", "least_change_taken_as_resolved": "4%"}, "mean coordination number": {"bar": "missed, with an error in a change of 13% (15% among films), against a bar of 10% and 69% for predicting no change", "least_change_taken_as_resolved": "17%"}}}, "atoms_in_the_cell": {"Al": 7, "N": 43, "O": 16, "Si": 35}, "density_g_per_cm3": 2.921, "youngs_modulus_gpa": 210.19, "mean_coordination": 4.071, "mean_bond_length_angstrom": 1.74, "formation_energy_ev_per_atom": -1.566, "static_dielectric_constant": 7.584, "refractive_index": 1.904, "tauc_gap_ev": 4.917, "bulk_modulus_gpa": 143.594, "shear_modulus_gpa": 83.672, "electronic_dielectric_constant": 3.537, "hse06_gap_between_levels_at_gamma_ev": 4.674, "failures": [], "structure_from_the_learned_potential": {"cubic_cell_side_angstrom": 10.495, "positions_angstrom": {"Al": [[8.368, 5.381, 8.329], [7.702, 1.549, 10.404], [0.448, 3.326, 8.112], [0.807, 5.181, 0.245], [1.906, 2.655, 3.869], [4.838, 8.916, 9.192], [10.093, 2.754, 1.864]], "N": [[1.506, 9.009, 1.502], [5.3, 5.989, 0.452], [8.321, 1.113, 5.871], [10.099, 4.886, 8.071], [1.433, 3.486, 9.88], [1.181, 9.542, 9.55], [9.402, 9.294, 0.582], [5.518, 0.549, 4.97], [7.095, 0.098, 0.782], [7.141, 4.474, 2.167], [10.085, 7.602, 2.892], [5.983, 1.847, 7.23], [0.234, 1.689, 7.392], [4.522, 3.864, 6.396], [7.742, 7.547, 1.351], [6.741, 3.304, 4.949], [1.152, 7.461, 7.799], [2.15, 4.296, 4.562], [6.133, 1.938, 2.542], [8.351, 1.746, 8.652], [0.594, 1.305, 0.97], [2.051, 3.677, 7.259], [3.659, 1.976, 0.937], [5.993, 9.196, 2.869], [0.327, 6.963, 0.21], [7.82, 5.449, 10.074], [3.412, 1.189, 6.605], [9.375, 9.678, 7.817], [1.761, 1.149, 4.857], [8.967, 2.518, 3.369], [8.801, 6.963, 7.528], [2.566, 5.434, 0.88], [2.042, 6.43, 3.212], [1.545, 3.347, 2.204], [2.77, 6.156, 6.077], [3.217, 5.616, 8.812], [1.312, 9.939, 6.61], [4.314, 4.255, 2.54], [6.555, 8.283, 9.751], [10.49, 6.299, 5.37], [6.191, 2.458, 9.934], [4.325, 7.88, 7.716], [3.862, 2.673, 8.86]], "O": [[3.586, 9.967, 4.072], [6.82, 8.608, 6.903], [3.67, 2.103, 3.721], [1.493, 8.672, 4.29], [7.099, 4.166, 7.623], [5.09, 8.119, 5.098], [7.822, 7.066, 4.038], [7.92, 0.123, 3.414], [5.619, 6.577, 2.955], [9.151, 8.591, 5.46], [6.087, 6.044, 6.239], [3.283, 7.812, 10.23], [10.215, 0.052, 4.119], [9.876, 4.654, 1.3], [8.638, 2.811, 0.684], [4.613, 0.099, 9.571]], "Si": [[0.605, 9.152, 7.96], [3.68, 6.148, 10.385], [9.194, 0.901, 7.426], [3.706, 0.884, 4.911], [2.858, 6.902, 7.605], [4.65, 1.682, 10.002], [5.567, 7.6, 6.54], [1.934, 2.408, 0.754], [7.694, 9.11, 0.311], [0.456, 10.161, 0.558], [10.375, 6.351, 7.189], [6.119, 4.415, 6.166], [2.753, 3.947, 8.794], [1.668, 1.144, 6.64], [2.609, 4.908, 2.506], [9.623, 7.702, 1.26], [9.394, 7.341, 4.437], [1.624, 8.149, 10.494], [5.129, 9.503, 4.302], [7.306, 3.129, 3.305], [6.912, 2.606, 8.395], [8.954, 1.018, 4.251], [6.77, 6.746, 10.487], [1.596, 5.966, 4.807], [8.276, 4.43, 0.857], [2.968, 4.452, 6.077], [6.817, 7.66, 2.904], [1.286, 7.964, 2.849], [6.689, 0.264, 2.402], [4.369, 2.371, 7.278], [8.449, 8.493, 6.956], [1.024, 10.057, 4.932], [4.52, 2.546, 2.356], [6.659, 1.589, 5.704], [5.571, 5.254, 2.03]]}}, "structure_relaxed_by_dft": {"cubic_cell_side_angstrom": 10.489, "positions_angstrom": {"Al": [[8.361, 5.374, 8.318], [7.697, 1.555, 10.4], [0.45, 3.326, 8.108], [0.817, 5.173, 0.269], [1.908, 2.653, 3.866], [4.823, 8.908, 9.194], [10.088, 2.761, 1.873]], "N": [[1.507, 9.004, 1.493], [5.302, 5.977, 0.452], [8.325, 1.107, 5.874], [10.08, 4.869, 8.03], [1.428, 3.489, 9.876], [1.183, 9.546, 9.541], [9.396, 9.29, 0.583], [5.507, 0.549, 4.968], [7.092, 0.099, 0.772], [7.139, 4.478, 2.171], [10.085, 7.6, 2.882], [5.978, 1.835, 7.231], [0.245, 1.679, 7.413], [4.519, 3.858, 6.393], [7.741, 7.549, 1.342], [6.747, 3.3, 4.957], [1.144, 7.455, 7.796], [2.15, 4.295, 4.557], [6.135, 1.945, 2.542], [8.341, 1.742, 8.653], [0.59, 1.309, 0.975], [2.052, 3.677, 7.257], [3.656, 1.981, 0.946], [5.995, 9.201, 2.862], [0.344, 6.952, 0.207], [7.826, 5.447, 10.069], [3.406, 1.177, 6.607], [9.366, 9.669, 7.816], [1.764, 1.151, 4.854], [8.97, 2.525, 3.38], [8.792, 6.955, 7.518], [2.581, 5.415, 0.883], [2.049, 6.427, 3.204], [1.547, 3.351, 2.204], [2.762, 6.155, 6.073], [3.217, 5.616, 8.803], [1.299, 9.927, 6.6], [4.319, 4.253, 2.555], [6.541, 8.278, 9.746], [10.485, 6.3, 5.355], [6.181, 2.459, 9.935], [4.312, 7.884, 7.707], [3.852, 2.665, 8.857]], "O": [[3.577, 9.964, 4.056], [6.813, 8.612, 6.89], [3.67, 2.105, 3.721], [1.488, 8.663, 4.285], [7.083, 4.163, 7.62], [5.088, 8.117, 5.086], [7.819, 7.055, 4.026], [7.921, 0.14, 3.406], [5.607, 6.584, 2.953], [9.144, 8.587, 5.453], [6.072, 6.047, 6.24], [3.291, 7.808, 10.217], [10.217, 0.048, 4.105], [9.878, 4.644, 1.315], [8.632, 2.806, 0.696], [4.593, 0.097, 9.575]], "Si": [[0.598, 9.146, 7.957], [3.685, 6.136, 10.377], [9.191, 0.898, 7.432], [3.697, 0.883, 4.91], [2.851, 6.904, 7.599], [4.641, 1.681, 10.003], [5.554, 7.607, 6.537], [1.931, 2.407, 0.755], [7.689, 9.108, 0.304], [0.452, 10.157, 0.558], [10.364, 6.339, 7.172], [6.112, 4.415, 6.157], [2.754, 3.945, 8.793], [1.667, 1.134, 6.646], [2.617, 4.9, 2.514], [9.624, 7.694, 1.249], [9.392, 7.338, 4.427], [1.631, 8.149, 10.476], [5.123, 9.501, 4.288], [7.309, 3.135, 3.311], [6.898, 2.6, 8.396], [8.96, 1.02, 4.254], [6.77, 6.741, 10.478], [1.598, 5.965, 4.797], [8.272, 4.431, 0.861], [2.967, 4.453, 6.079], [6.811, 7.664, 2.902], [1.293, 7.955, 2.842], [6.689, 0.274, 2.391], [4.363, 2.36, 7.275], [8.442, 8.487, 6.952], [1.028, 10.05, 4.926], [4.528, 2.548, 2.357], [6.656, 1.578, 5.708], [5.569, 5.255, 2.034]]}}, "run_times": ["melt and quench on the learned potential PET-MAD-S 1.6 (with VASP's single points, to correct its pressure), 6 runs (101 to 103 atoms): 4,833 to 8,122 s each on 4 vCPUs (AMD EPYC).", "r²SCAN+rVV10 relaxation in VASP, 6 runs (101 to 103 atoms): 198 to 367 s each on 16 vCPUs (AMD EPYC, Intel Xeon).", "r²SCAN response to a field in VASP, 4 runs (101 to 103 atoms): 433 to 1,131 s each on 16 vCPUs (AMD EPYC, Intel Xeon).", "r²SCAN+rVV10 force constants in VASP, 4 runs (101 to 103 atoms): 689 to 1,226 s each on 16 vCPUs (AMD EPYC).", "r²SCAN+rVV10 elastic constants in VASP, 6 runs (101 to 103 atoms): 471 to 1,103 s each on 16 vCPUs (AMD EPYC, Intel Xeon).", "HSE06 levels in VASP, 4 runs (101 to 103 atoms): 82 to 109 s each on 16 vCPUs (AMD EPYC, Intel Xeon).", "r²SCAN optical spectrum in VASP, 4 runs (101 to 103 atoms): 310 to 674 s each on 16 vCPUs (AMD EPYC, Intel Xeon)."]}